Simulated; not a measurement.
{"formula": "Li4SiO4", "space_group": "Cmcm", "property": "elastic stiffness", "method": {"name": "r²SCAN, from the stresses under strains of about 1% with the atoms relaxed, at 0 K", "program": "dft", "known_error": "In our tests of r²SCAN on semiconductors and insulators without moments, the bulk modulus was typically 6% from the measured one (167 crystals), and the shear modulus 4%, mostly too high (57)."}, "notes": ["The constants are the independent ones, in Voigt's notation, with x along a and y in the plane of a and b.", "The first three moduli are a polycrystal's, as Hill's means of Reuss's and Voigt's bounds, and they give the sound speeds and the Debye temperature. The hydrostatic bulk modulus is a single crystal's, in the limit of zero pressure. The minimum conductivity is Cahill's estimate of what vibrations alone would carry in the same solid fully disordered, at high temperature, and isn't the crystal's.", "An elastically stable crystal can still have unstable vibrations.", "The remaining notes are on the crystal's structure and ground state.", "The gap in r²SCAN is typically 20 to 30% too narrow, by our tests."], "values": {"bulk_modulus_GPa": 97.9, "shear_modulus_GPa": 59.8, "young_modulus_GPa": 149, "poisson_ratio": 0.25, "elastically_stable": true, "elastic_constants_GPa": {"C11": 186, "C12": 50.3, "C13": 59.6, "C22": 177, "C23": 57.4, "C33": 185, "C44": 65.3, "C55": 55.9, "C66": 52.4}, "density_g_per_cm3": 2.48, "hydrostatic_bulk_modulus_GPa": 97.9, "bulk_modulus_bounds_GPa": [97.9, 98.0], "shear_modulus_bounds_GPa": [59.6, 60.0], "universal_anisotropy_index": 0.04, "bulk_over_shear_modulus": 1.64, "young_moduli_along_x_y_z_GPa": [160, 153, 155], "linear_compressibilities_along_x_y_z_per_TPa": [3.37, 3.65, 3.19], "longitudinal_sound_speed_km_per_s": 8.46, "transverse_sound_speed_km_per_s": 4.91, "mean_sound_speed_km_per_s": 5.45, "debye_temperature_K": 783, "minimum_lattice_thermal_conductivity_W_per_m_K": 2.4}, "measured": ["Measured on Li4SiO4 (P21/m): Poisson's ratio 0.24 (polycrystal, 293 K, 10% porosity).", "Measured on Li4SiO4 (P21/m): Young's modulus 138 GPa (ceramic).", "Measured on Li4SiO4 (P21/m): density 2.33 g/cm³.", "Measured on Li4SiO4 (P21/m): density 2.39 g/cm³ (298 K).", "Measured on Li4SiO4 (orthorhombic): density 2.33 g/cm³."], "structure": {"cell": {"a": 7.525, "b": 7.266, "c": 5.87}, "sites": [["Li", "8e", 0.1637, 0, 0], ["Li", "8g", 0.1489, 0.2774, 0.25], ["Si", "4c", 0, 0.6649, 0.25], ["O", "8f", 0, 0.2059, 0.5185], ["O", "8g", 0.1845, 0.5456, 0.25]], "relaxed_in": "r²SCAN", "starting_structure": "a calculated one from the Alexandria database"}, "ground_state": {"method": "r²SCAN", "program": "dft", "energy_above_hull_meV_per_atom": 0, "magnetic_order": "none"}, "run_times": {"this_property": ["r²SCAN relaxation in a fixed cell for the elastic constants, 7 runs (18 atoms, 108 k-points): from 6 s to 15 s (both of those: 5 steps) on 16 vCPUs, summing to 76 s."]}}